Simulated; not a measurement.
{"formula": "Mg7ZnIn12", "space_group": "P-1", "property": "plasma frequency and Fermi velocity", "method": {"name": "r²SCAN", "program": "The DFT code and BoltzTraP2 26.3.1", "known_error": "In our tests on 28 metals, its plasma frequencies missed the measured ones by 13% in the median and were mostly too high, most of all in the magnets Fe and FeSn, at 1.7 and 2.6 times the measured."}, "notes": ["BoltzTraP2 interpolated the bands from 15402 irreducible k-points. The sums over the Fermi surface are at 300 K, without spin–orbit coupling. The plasma frequency is Drude's, unscreened. All electrons are taken to have one mean free path λ, which isn't calculated. Correlations that make electrons heavier are left out.", "The remaining notes are on the crystal's structure and ground state.", "The crystal's structure is within 0.1 Å of space group R-3."], "caution": "Some of these results are doubtful; see the notes after them.", "values": {"plasma_frequency_eV": 6.19, "rms_fermi_velocity_1e5_m_per_s": 9.52, "resistivity_times_mean_free_path_1e-16_ohm_m2": 13.0, "lowest_plasma_frequency_eV": 6.02, "highest_plasma_frequency_eV": 6.48, "resistivity_times_mean_free_path_along_best_axis_1e-16_ohm_m2": 11.9, "resistivity_times_mean_free_path_along_worst_axis_1e-16_ohm_m2": 13.6}, "structure": {"cell": {"a": 5.938, "b": 9.953, "c": 9.966, "alpha": 116.04, "beta": 101.22, "gamma": 101.92}, "sites": [["Mg", "1a", 0, 0, 0], ["Mg", "2i", 0.1614, 0.7754, 0.7116], ["Mg", "2i", 0.3852, 0.9355, 0.2238], ["Mg", "2i", 0.4493, 0.2886, 0.0637], ["Zn", "1d", 0.5, 0, 0], ["In", "2i", 0.018, 0.6393, 0.9241], ["In", "2i", 0.0934, 0.0757, 0.7149], ["In", "2i", 0.1744, 0.4452, 0.624], ["In", "2i", 0.273, 0.8224, 0.4461], ["In", "2i", 0.378, 0.2845, 0.3603], ["In", "2i", 0.4511, 0.6247, 0.1802]], "relaxed_in": "r²SCAN", "starting_structure": "a calculated one from the Alexandria database"}, "ground_state": {"method": "r²SCAN", "program": "dft", "energy_above_hull_meV_per_atom": 60, "magnetic_order": "none"}, "notes_on_the_results": {"notes": ["The plasma frequency is 6.48 eV at 4° from a, 6.07 at 2° from the normal to the ab plane and 6.02 at 16° from b, with a root mean square of 6.19. On their own k-mesh, these sums have 0.40 states per eV and atom at the Fermi level.", "The resistivity times λ is 11.9 × 10⁻¹⁶ Ω m² at 3° from a, 13.5 at 11° from the normal to the ab plane and 13.6 at 18° from b, with a harmonic mean of 13.0.", "These figures aren't quite converged: between the two densest k-meshes that were used, the lowest, the middle and the highest plasma frequency differ by 0.26, 0.24 and 0.29 eV, and their root mean square by 4%."]}, "run_times": {"this_property": ["r²SCAN single point with band energies, 25 runs (20 atoms, 112 k-points): from 39 s (bands at 320 k-points) to 6.5 min (bands at 1,400 k-points) on 16 vCPUs, summing to 72 min.", "BoltzTraP2, band interpolation and Boltzmann transport, 4 runs (20 atoms, 12 bands): from 8 s (101 irreducible k-points) to 36 s (1,860 irreducible k-points) on 4 vCPUs (AMD EPYC), summing to 71 s.", "BoltzTraP2, band interpolation and Boltzmann transport, 2 runs (20 atoms, 12 bands): 82 s (5,302 irreducible k-points) and 18 min (15,402 irreducible k-points) on 32 vCPUs (AMD EPYC).", "Together these used 30 vCPU-hours."]}}